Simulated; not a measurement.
{"subject": "GaN with As on 2.78% of the N sites (1.2×10²¹ cm⁻³)", "series": ["Dopants on 2.78% of the N sites of GaN (1.2×10²¹ cm⁻³)", "As on N in GaN"], "host": {"name": "GaN", "space_group": "P6_3mc", "conventional_vectors_ang": {"a": [1.592, 2.757, 0.0], "b": [1.592, -2.757, 0.0], "c": [0.0, 0.0, -5.184]}, "about": "Its lattice was relaxed beforehand in our DFT code, with r²SCAN.", "conduction_edge_at": "Γ", "valence_edge_at": "Γ"}, "cell": {"about": "One neutral dopant in a periodic cell with the undoped lattice, so the dopants form an ordered array, all of them substitutional, with no pairs, clusters or compensating defects. It doesn't show whether so much can be dissolved, or how much of it would be active in a real sample. In particular, one neutral dopant can't form a negative DX centre by taking another's electron.", "formula": "Ga36N35As", "nearest_dopants_apart_ang": 9.6, "vectors_ang": [[4.776, -8.272, 0.0], [-4.776, -8.272, 0.0], [0.0, 0.0, -10.369]]}, "structure": {"method": "r²SCAN in VASP 6.6.1 (our patched build), on a k-mesh of 3×3×3, through Γ, with our own optimiser. PBEsol first relaxed 6 starts with no symmetry in a cell of 72 atoms: the dopant on its site, with its neighbours moved out or in, with a bond broken in either of two ways, and shaken. r²SCAN then relaxed the lowest few there, each with the symmetry that it nearly had, and the best once more with no symmetry and a bond stretched. A form with less symmetry is taken only if it's lower by about 0.03 eV. In r²SCAN, a dopant whose valence differs from the replaced atom's began with a moment, and unless one is given lost it, or was lower without it. A hybrid's own relaxation, which wasn't run, might trap a carrier that this leaves free.", "site": "N site, beside 4 Ga", "point_group": "3m", "keeps_the_site's_symmetry": true, "dopant's_move_ang": 0.05, "bonds_ang": ["Ga 2.232", "Ga 2.232", "Ga 2.232", "Ga 2.254"], "the_replaced_atom's_bonds_ang": ["Ga 1.946", "Ga 1.946", "Ga 1.946", "Ga 1.954"], "atoms_near_the_dopant_ang": ["As 0.000 0.000 0.000", "Ga 0.000 2.086 0.794", "Ga -1.806 -1.043 0.794", "Ga 1.806 -1.043 0.794", "Ga 0.000 0.000 -2.254", "Ga 0.000 0.000 3.236", "N -1.620 -2.804 0.040", "N 1.619 2.805 0.040", "N 1.620 -2.804 0.040", "N 3.238 0.000 0.040", "N -1.619 2.805 0.040", "N -3.238 0.000 0.040", "N 0.000 1.892 -2.648", "N -1.638 -0.946 -2.648", "N 1.638 -0.946 -2.648", "N 0.000 1.890 2.719", "N -1.636 -0.945 2.719", "N 1.636 -0.945 2.719", "Ga -1.596 -2.747 -1.914", "Ga 1.581 2.756 -1.914", "Ga 1.596 -2.747 -1.914", "Ga 3.177 -0.009 -1.914", "Ga -1.581 2.756 -1.914", "Ga -3.177 -0.009 -1.914", "Ga 0.000 -3.673 0.680", "Ga 3.181 1.836 0.680", "Ga -3.181 1.836 0.680"]}, "lattice_strain": {"method": "r²SCAN in VASP 6.6.1 (our patched build): the doped cell's stress, less the undoped cell's and corrected for the plane waves' cutoff and the forces left on its atoms, over the host's stiffness. This is the strain that would free the cell, to first order, averaged over the dopant's orientations. It includes the free carriers' own effect. The bands below are at the undoped lattice, and the gap's further change is the undoped host's under this strain, in r²SCAN.", "known_error": "Against measured lattices, for 17 dopants in Si, Ge, diamond, GaAs, GaSb and two oxides, the median error in the strain over the dopants' density was 0.25 Å³, or 9%, with every sign right, which passed our check. In those oxides, Nb's in SrTiO₃ was 1% too large, and Sn's in In₂O₃ 37% too small. It has no layered host.", "mean_linear_strain_percent": 0.7, "by_axis_percent": {"across c": 0.687, "along c": 0.727}, "linear_strain_over_the_dopants'_density_ang3": 5.74, "gap's_further_change_eV": -0.146}, "bands": {"method": "Each method is a self-consistent run in VASP 6.6.1 (our patched build) on the structure above, with a Gaussian smearing of 0.08 eV and no spin–orbit coupling. Our own script unfolds its orbitals by projecting them on the host's Bloch states. A doped cell's band edge is where most of the weight of the host's edge state has gone, so the dopant's own states may lie in the gap beyond it. Where the dopant splits degenerate states, an edge or valley is the mean of those that fold onto one k-point of the cell. Changes are from the same cell with no dopant, and an edge's own shift is against the mean potential at the cores of the host's atoms beyond the dopant's neighbours. A share on an atom is that of the weight within all the atoms' spheres. Carriers count as free where over half of their orbital (or 35%, if that gives a whole number of them) lies on the host's few states nearest the edge, or nearly all on its nearest dozen, and the edge itself holds some. Two filled orbitals that share one such state evenly count as one. The plane waves reach 430 eV, with the PAW files As_GW, Ga_d_GW and N_GW. The array folds host states near the conduction edge onto each other, and the dopant's self-consistent potential mixes them. The scattering potential is the root-mean-square matrix element between those that first become nearly level, about 1.21 eV from the edge and 0.61 Å⁻¹ apart, times the cell's volume. Where a second band is nearly level at the same wavevector, the mean includes the element with it too, which may be zero by symmetry. In the Born approximation the rate of scattering between them goes as its square. It isn't a mobility, and says nothing of scattering between other states. It's left out where the dopant mixes them strongly with further levels. Levels are from the doped cell's valence edge, and their ranges are over the k-points that were run. The dopant's own are the states with over a quarter of their weight on it, within the energies that were looked at. For these levels, an edge that isn't well defined is taken as the undoped cell's, aligned by the potential at the cores, or, in a cell with no free carriers or partly filled band, as its lowest empty level, if that is higher.", "known_error": "For 11 isovalent dopants in tetrahedral hosts and In₂O₃, HSE06's change of gap, with the lattice free, always had the measured sign, and a median error of 0.02 eV, or 18% (15 to 34% in the meta-GGAs). It missed our check on the differences between one host's dopants. In our tests on F in ZnO and Al in Si, a cutoff of 620 eV with finer grids moved the meta-GGAs' change of gap, Fermi level and mass by at most 1%. For Al in 54 atoms of Si, a finer k-mesh moved HSE06's by 3%, 1% and under 1%. The array's shape matters. For 147 dopants in two shapes of cell, scaled to one concentration, r²SCAN's change of gap differed by a median of 0.012 eV (28% of it), and for one in ten by over 0.04 eV, or more than its own size. ", "HSE06, a screened hybrid": {"k_mesh": "2×2×2, shifted off Γ", "spin": "It was run without spin.", "outcome": "It gives no free carriers.", "undoped_gap_eV": 3.199, "conduction_edge": {"shift_eV": 0.058, "weight_kept_percent": 95, "on_the_dopant_percent": 0.9}, "valence_edge": {"note": "It isn't well defined, since the dopant spreads its weight over levels that lie well apart.", "split_between": [{"shift_eV": -0.193, "weight_percent": 64}, {"shift_eV": 0.632, "weight_percent": 31}]}, "gap_between_the_cell's_filled_and_empty_bands_at_the_k_points_run_eV": 2.625, "conduction_band_at_the_level_that_one_electron_for_each_dopant_would_reach": {"slope_over_the_undoped_band's": 0.99, "with_only_the_seven_nearest_put_down_to_the_array": 0.98, "with_the_array's_own_slowing": 0.97, "weight_kept_percent": 93, "on_the_dopant_percent": 0.7, "mostly_in_its_shell": "p", "on_the_replaced_atom_when_undoped_percent": 1.8}, "scattering_potential_for_electrons_eV_ang3": 35.0, "impurity_bands_in_the_gap": [{"range_at_its_few_k_points_eV": [0.15, 0.63], "on_the_dopant_percent": 25, "on_its_neighbours_percent": 17, "can_hold_electrons": 4}], "energies_looked_at_eV": [-1.4, 6.8], "notes": ["Its k-mesh is too coarse to give a wide band's mean level or filling, and may part one such band into several entries."]}, "r²SCAN, a meta-GGA": {"k_mesh": "4×4×4, shifted off Γ", "spin": "It was run without spin.", "outcome": "It gives no free carriers.", "undoped_gap_eV": 2.327, "conduction_edge": {"shift_eV": 0.063, "weight_kept_percent": 95, "on_the_dopant_percent": 0.9}, "valence_edge": {"note": "It isn't well defined, since the dopant spreads its weight over levels that lie well apart.", "split_between": [{"shift_eV": -0.192, "weight_percent": 60}, {"shift_eV": 0.541, "weight_percent": 35}]}, "gap_between_the_cell's_filled_and_empty_bands_at_the_k_points_run_eV": 1.848, "conduction_band_at_the_level_that_one_electron_for_each_dopant_would_reach": {"slope_over_the_undoped_band's": 0.99, "with_only_the_seven_nearest_put_down_to_the_array": 0.99, "with_the_array's_own_slowing": 0.97, "weight_kept_percent": 94, "on_the_dopant_percent": 0.8, "mostly_in_its_shell": "p", "on_the_replaced_atom_when_undoped_percent": 1.8}, "scattering_potential_for_electrons_eV_ang3": 29.0, "impurity_bands_in_the_gap": [{"mean_eV": 0.25, "range_eV": [0.04, 0.54], "filled_percent": 100, "on_the_dopant_percent": 22, "on_its_neighbours_percent": 16, "can_hold_electrons": 4}], "energies_looked_at_eV": [-1.4, 5.9]}, "TASK, a meta-GGA made for band gaps": {"k_mesh": "4×4×4, shifted off Γ", "spin": "It was run without spin.", "outcome": "It gives no free carriers.", "undoped_gap_eV": 2.987, "conduction_edge": {"shift_eV": 0.054, "weight_kept_percent": 95, "on_the_dopant_percent": 0.8}, "valence_edge": {"note": "It isn't well defined, since the dopant spreads its weight over levels that lie well apart.", "split_between": [{"shift_eV": -0.199, "weight_percent": 60}, {"shift_eV": 0.559, "weight_percent": 35}]}, "gap_between_the_cell's_filled_and_empty_bands_at_the_k_points_run_eV": 2.482, "conduction_band_at_the_level_that_one_electron_for_each_dopant_would_reach": {"slope_over_the_undoped_band's": 0.99, "with_only_the_seven_nearest_put_down_to_the_array": 0.99, "with_the_array's_own_slowing": 0.97, "weight_kept_percent": 94, "on_the_dopant_percent": 0.7, "mostly_in_its_shell": "p", "on_the_replaced_atom_when_undoped_percent": 1.8}, "scattering_potential_for_electrons_eV_ang3": 34.0, "impurity_bands_in_the_gap": [{"mean_eV": 0.26, "range_eV": [0.04, 0.56], "filled_percent": 100, "on_the_dopant_percent": 23, "on_its_neighbours_percent": 15, "can_hold_electrons": 4}], "energies_looked_at_eV": [-1.4, 6.5]}, "LAK, a meta-GGA made for gaps and bonding": {"k_mesh": "4×4×4, shifted off Γ", "spin": "It was run without spin.", "outcome": "It gives no free carriers.", "undoped_gap_eV": 2.704, "conduction_edge": {"shift_eV": 0.063, "weight_kept_percent": 95, "on_the_dopant_percent": 0.8}, "valence_edge": {"note": "It isn't well defined, since the dopant spreads its weight over levels that lie well apart.", "split_between": [{"shift_eV": -0.192, "weight_percent": 60}, {"shift_eV": 0.538, "weight_percent": 35}]}, "gap_between_the_cell's_filled_and_empty_bands_at_the_k_points_run_eV": 2.229, "conduction_band_at_the_level_that_one_electron_for_each_dopant_would_reach": {"slope_over_the_undoped_band's": 0.99, "with_only_the_seven_nearest_put_down_to_the_array": 0.99, "with_the_array's_own_slowing": 0.97, "weight_kept_percent": 94, "on_the_dopant_percent": 0.7, "mostly_in_its_shell": "p", "on_the_replaced_atom_when_undoped_percent": 1.7}, "scattering_potential_for_electrons_eV_ang3": 29.0, "impurity_bands_in_the_gap": [{"mean_eV": 0.25, "range_eV": [0.04, 0.54], "filled_percent": 100, "on_the_dopant_percent": 22, "on_its_neighbours_percent": 16, "can_hold_electrons": 4}], "energies_looked_at_eV": [-1.4, 6.3]}, "agreement": "The methods agree on the number of free carriers."}, "run_times": ["PBEsol relaxation of a doped cell in VASP, 6 runs (72 atoms): 216 to 396 s each on 8 vCPUs (AMD EPYC).", "r²SCAN relaxation of a doped cell in VASP, 2 runs (72 atoms): 1,108 to 2,505 s each on 32 vCPUs (AMD EPYC).", "r²SCAN stress of the doped cell in VASP (72 atoms): 1,248 s on 16 vCPUs (Intel Xeon).", "r²SCAN stress of the undoped cell in VASP (72 atoms): 1,256 s on 16 vCPUs (AMD EPYC).", "r²SCAN bands of the doped cell in VASP (72 atoms): 754 s on 32 vCPUs (AMD EPYC).", "r²SCAN bands of the undoped cell in VASP (72 atoms): 495 s on 32 vCPUs (AMD EPYC).", "TASK bands of the doped cell in VASP (72 atoms): 606 s on 32 vCPUs (AMD EPYC).", "TASK bands of the undoped cell in VASP (72 atoms): 586 s on 32 vCPUs (AMD EPYC).", "LAK bands of the doped cell in VASP (72 atoms): 651 s on 32 vCPUs (AMD EPYC).", "LAK bands of the undoped cell in VASP (72 atoms): 437 s on 32 vCPUs (AMD EPYC).", "HSE06 bands of the doped cell in VASP (72 atoms): 4,186 s on 32 vCPUs (Intel Xeon).", "HSE06 bands of the undoped cell in VASP (72 atoms): 3,300 s on 32 vCPUs (AMD EPYC)."]}